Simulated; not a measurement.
{"formula": "Mn4Se5S", "space_group": "C2/m", "property": "magnetic moments under pressure", "method": {"name": "r²SCAN, from cells of slightly less and more volume with the shape and atoms relaxed, at 0 K", "program": "dft", "known_error": "In our tests of r²SCAN on three strongly magnetic metals, the net moment's fall with pressure was within 12% of the measured one in two of them, but three times too small in YFe₂, and in 29 crystals whose d ln m/d ln V was 1 or more, another meta-GGA found no magnetic order in half, and typically differed by a factor of two in the rest."}, "notes": ["r²SCAN can give V, Cr or Mn moments that are too large, or that the real metal lacks, and may then make it far too soft. In one test, on ten metals in which a third or more of the atoms were of those elements and had at least 1 μB, three bulk moduli were 24 to 43% below the measured ones, and the rest within 18%.", "The remaining notes are on the crystal's structure and ground state.", "Without a U, r²SCAN can turn an insulating sulfide or selenide with moments into a metal, as r²SCAN did GaV₄S₈ in our tests, though most such metals had no gap in HSE06 either.", "r²SCAN can give a metal moments that are too large, or that the real one lacks, and can choose the wrong order.", "r²SCAN's large moments on Mn made several metals' volumes over 5% too large in our tests."], "structure": {"cell": {"a": 16.07, "b": 3.617, "c": 7.403, "beta": 103.23}, "sites": [["Mn", "4i", 0.167, 0, 0.593], ["Mn", "4i", 0.4969, 0, 0.247], ["Se", "2a", 0, 0, 0], ["Se", "4i", 0.3359, 0, 0.6447], ["Se", "4i", 0.3353, 0, 0.1782], ["S", "2c", 0, 0, 0.5]], "relaxed_in": "r²SCAN", "starting_structure": "a calculated one from the Alexandria database"}, "values": {"log_moment_slope_with_log_volume": 0.29, "hydrostatic_bulk_modulus_GPa": 46.9}, "ground_state": {"method": "r²SCAN", "program": "dft", "energy_above_hull_meV_per_atom": 54, "magnetic_order": "ferromagnetic"}, "notes_on_the_results": {"notes": ["With 2% less and more volume (steps of 0.02 in ln V), and the shape and atoms relaxed, in the same magnetic order, the pressure changes by +1.00 and −0.88 GPa, which is a bulk modulus of 46.9 GPa. Each 1% of volume changes a by 0.26%, b by 0.22% and c by 0.44%, and the angles too.", "The integral of the spin density's size, which is 1.78 μB per atom, changes by −0.57% when squeezed and by +0.59% when stretched, so d ln m/d ln V is 0.29. The net moment doesn't change."]}, "run_times": {"this_property": ["r²SCAN relaxation in a fixed cell, 7 runs (10 atoms, 450 k-points, spin-polarised): from 32 s to 1.7 min (both of those: 4 steps) on 16 vCPUs, summing to 7.4 min."]}}